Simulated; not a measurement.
{"formula": "Fe7GaN2", "space_group": "Fm-3m", "property": "Bader charges", "method": {"name": "r²SCAN, with Bader's analysis of the density", "program": "our DFT code", "known_error": "In our tests on over 100 crystals, our DFT code's and VASP's mean charges of an element differed by 0.01 e in the median, and by about 0.3 e at most, in perchlorates, where our DFT code's match a calculation with all the electrons."}, "notes": ["Sites are numbered by element in the order of the structure's list, and are given only where an element's atoms differ by 0.05 e or more.", "A Bader charge is not an oxidation state: in a salt it's usually smaller, and in an alloy it also counts how the atoms share the space.", "Our own script averages the atoms' charges, and gives any maximum of the density on a bond between two like atoms of a non-metal or metalloid to those atoms.", "Electrons between the atoms, as in an electride, count as an atom's unless the density has a maximum there.", "The remaining notes are on the crystal's structure and ground state.", "r²SCAN can give a metal moments that are too large, or that the real one lacks, and can choose the wrong order."], "values": {"mean_charges_e": {"Fe": 0.45, "Ga": -0.07, "N": -1.53}, "charges_of_unlike_sites_e": {"Fe1": 0.17, "Fe2": 0.49}, "mean_basin_volumes_Å3": {"Fe": 11.2, "Ga": 14.6, "N": 8.3}}, "structure": {"cell": {"a": 7.591}, "sites": [["Fe", "4a", 0, 0, 0], ["Fe", "24d", 0, 0.25, 0.25], ["Ga", "4b", 0.5, 0.5, 0.5], ["N", "8c", 0.25, 0.25, 0.25]], "relaxed_in": "r²SCAN", "starting_structure": "a calculated one from the Materials Project"}, "ground_state": {"method": "r²SCAN", "program": "our DFT code", "energy_above_hull_meV_per_atom": 123, "magnetic_order": "ferromagnetic"}, "run_times": {"this_property": ["Our DFT code, r²SCAN single point with Bader charges (10 atoms, 9×9×9 k-mesh, spin-polarised): 45 s on 4 vCPUs (AMD EPYC)."]}}